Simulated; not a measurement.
{"formula": "Mn2RuZnN", "space_group": "P4/mmm", "property": "magnetic ground state among collinear orders", "method": {"name": "r²SCAN", "program": "dft", "known_error": "On metals of V to Ni other than oxides and halides in our tests, it told rightly whether a magnet has a net moment or is an antiferromagnet in 82 of 96, made strong magnets' net moments 14% too large on average, and gave moments to 13 of 22 that have no magnetic order. Its competing phases and elements may have used any of our builds. Put on one zero, their energies agreed within 0.13 meV per atom in nine of ten, but about one magnetic run in fifty ended in another state."}, "notes": ["The moments are spins alone, and a site's is that within a sphere whose radius is about 0.4 of its atom's shortest bond.", "Plain r²SCAN's moments in the antiferromagnetic metals that we tested were about right where the measured ones are large, but 1 to 2 μB too high where those are about 2 μB or less. Plain r²SCAN also gives moments, small or large, to many metals that have no magnetic order.", "r²SCAN's large moments on Mn made several metals' volumes over 5% too large in our tests."], "caution": "Some of these results are doubtful; see the notes after them.", "values": {"magnetic_order": "antiferromagnetic", "kind_of_order_is_decided_in_this_method": true, "net_moment_μB_per_formula_unit": 0.0, "site_moments_μB": {"Mn": [3.01, -3.01]}, "list_of_orders": [{"order": "the ground state's order (spins opposed in all of the Mn–Mn pairs at 2.78 Å, none of the bridged Mn–Mn pairs at 3.94 Å and all of the Mn–Mn pairs at 4.00 Å)", "energy_meV_per_magnetic_atom": -95}, {"order": "spins opposed in half of the Mn–Mn pairs at 2.78 Å, none of the bridged Mn–Mn pairs at 3.94 Å and all of the Mn–Mn pairs at 4.00 Å", "energy_meV_per_magnetic_atom": -42}, {"order": "spins opposed in none of the Mn–Mn pairs at 2.78 Å, none of the bridged Mn–Mn pairs at 3.94 Å and all of the Mn–Mn pairs at 4.00 Å", "energy_meV_per_magnetic_atom": -38}, {"order": "parallel spins", "energy_meV_per_magnetic_atom": 0}, {"order": "spins opposed in half of the Mn–Mn pairs at 2.78 Å, all of the bridged Mn–Mn pairs at 3.94 Å and none of the Mn–Mn pairs at 4.00 Å", "energy_meV_per_magnetic_atom": 39}]}, "structure": {"cell": {"a": 3.892, "c": 4.046}, "sites": [["Mn", "2e", 0, 0.5, 0.5], ["Ru", "1a", 0, 0, 0], ["Zn", "1c", 0.5, 0.5, 0], ["N", "1b", 0, 0, 0.5]], "relaxed_in": "r²SCAN", "starting_structure": "a calculated one from the Alexandria database"}, "ground_state": {"method": "r²SCAN", "program": "dft", "energy_above_hull_meV_per_atom": 78}, "notes_on_the_results": {"notes": ["By their coarse meshes of k-points, the list's energies can be several meV off.", "Spins are opposed in all of the Mn–Mn pairs at 2.75 Å and in none at 3.89 Å. The pairs that N bridges at over 140° are Mn–N–Mn at 3.89 Å (180°), all parallel.", "This is the lowest state found from eight collinear starts. The list's distances and energies, per Mn, are from rougher runs with fewer k-points, on the structure relaxed from parallel spins. With the two compared states relaxed and with the full k-points, this state lies 104 meV per Mn below parallel spins. The list leaves out further states, from −7.3 up."]}}